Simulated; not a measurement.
{"formula": "Ti4CoGe", "space_group": "P4/mcc", "property": "magnetic ordering temperature, exchange couplings and magnons", "method": {"name": "r²SCAN linear response, with a classical Monte Carlo", "program": "The DFT code and UppASD 6.0.2"}, "notes": ["The spins are turned slightly, with all the electrons free to relax, and the energy is mapped on E = −Σ J e·e over pairs of unit vectors, so a positive J favours parallel spins.", "The response is on a k-mesh of 500 points, with 132 empty bands and a smearing of 0.1 eV.", "The Curie–Weiss temperature is much rougher than an ordering temperature, and can have the wrong sign where couplings compete.", "A coupling's neighbours are the number of such pairs that an atom of its first site has, on average.", "The remaining notes are on the crystal's structure and ground state.", "r²SCAN puts the magnetic metals Cr, Fe and Co too low in energy beside many of their compounds, so one that has been made can seem unstable, most of all where that element is among its competing phases."], "caution": "Some of these results are doubtful; see the notes after them.", "values": {"neel_temperature_K": 177, "mean_field_temperature_K": 260, "curie_weiss_temperature_K": 69, "model_keeps_the_order": true, "magnon_bandwidth_meV": 311, "fastest_magnon_speed_km_per_s": 30, "mean_spins_with_what_they_induce_μB": {"Ti": 0.63}, "chief_couplings": [{"pair": "Ti–Ti", "distance_Å": 2.78, "neighbours": 1, "spins": "parallel", "J_meV": 19.9}, {"pair": "Ti–Ti", "distance_Å": 2.97, "neighbours": 2, "spins": "parallel", "J_meV": 2.6}, {"pair": "Ti–Ti", "distance_Å": 3.07, "neighbours": 2, "spins": "opposed", "J_meV": -6.8}, {"pair": "Ti–Ti", "distance_Å": 3.13, "neighbours": 2, "spins": "opposed", "J_meV": -4.9}, {"pair": "Ti–Ti", "distance_Å": 3.31, "neighbours": 2, "spins": "opposed", "J_meV": -4.3}, {"pair": "Ti–Ti", "distance_Å": 3.35, "neighbours": 2, "spins": "opposed", "J_meV": -1.8}, {"pair": "Ti–Ti", "distance_Å": 4.34, "neighbours": 1, "spins": "parallel", "J_meV": 7.2}, {"pair": "Ti–Ti", "distance_Å": 4.81, "neighbours": 2, "spins": "parallel", "J_meV": 3.5}]}, "structure": {"cell": {"a": 6.053, "c": 5.114}, "sites": [["Ti", "8m", 0.1496, 0.326, 0], ["Co", "2a", 0, 0, 0.25], ["Ge", "2c", 0.5, 0.5, 0.25]], "relaxed_in": "r²SCAN", "starting_structure": "a calculated one from the Alexandria database"}, "ground_state": {"method": "r²SCAN", "program": "dft", "energy_above_hull_meV_per_atom": 105, "magnetic_order": "antiferromagnetic"}, "notes_on_the_results": {"notes": ["With all its spins parallel, the crystal lies 9.6 meV per spin above this order in r²SCAN, which is far less than in the model. So its spins don't follow the model, and none of these values can be relied on.", "In this calculation it is a metal.", "All of one atom's couplings add up to: Ti +67.2 meV. In such a sum each counts as positive where it favours this order. The model fades them out between 7 and 14 Å, and each sum is of the faded ones, though the chief couplings are given whole. In the model, parallel spins lie 25 meV per spin above this order, with the structure held.", "In the model this order is stable against every small turn, so no spiral, canting or other order lies lower.", "Moments this small change their size as they turn, which the model leaves out, so the temperatures may be wrong by a factor of two or more.", "The magnons are from linear spin-wave theory without anisotropy. The higher magnons would be broadened by the electrons' spin flips. The model holds these small moments at a fixed size, so its magnons may be far off.", "The remaining notes are on the crystal's structure and ground state.", "Only some starts reach its moments, and DFT often gives such a metal moments that the real one lacks, so this one's may not be real."]}, "run_times": {"this_property": ["r²SCAN single point (12 atoms, 96 k-points, spin-polarised, light settings): 21 s on 4 vCPUs (Intel Xeon).", "r²SCAN single point with exchange couplings (12 atoms, 500 k-points, spin-polarised): 72 min on 16 vCPUs (AMD EPYC).", "UppASD, classical Heisenberg Monte Carlo temperature scan with the model's ground state and spin waves (8 spins and 1,940 couplings per cell, supercells of some thousands of spins): 31 s on 16 vCPUs (Intel Xeon).", "Together these used 19 vCPU-hours."]}}